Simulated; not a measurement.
{"title": "First ligand exchange, on AlN(10-10), with one NH₂ on each top Al and one H on each top N: BCl₃ binds at N–H and loses Cl as HCl", "sort": "first ligand exchange", "process": "Steps of this sort occur in a precursor's half-cycle of atomic layer deposition. These molecules and this surface are one of many combinations that were calculated for comparison, and need not be a working process.", "equation": "N–H* + BCl₃ → N–BCl₂* + HCl", "notation": "A star marks what is bound to the surface.", "surface": "AlN(10-10), with one NH₂ on each top Al and one H on each top N", "molecules": ["BCl₃, boron trichloride", "HCl, hydrogen chloride"], "series": [{"series": "on several surfaces: BCl₃ binds at X–H and loses Cl as HCl", "what_changes": "the surface", "here": "AlN(10-10), with one NH₂ on each top Al and one H on each top N"}, {"series": "on AlN(10-10), with one NH₂ on each top Al and one H on each top N: MCl₃ binds at N–H and loses Cl as HCl", "what_changes": "the central atom M", "here": "B"}], "method": {"slab": "The slab was cut from the bulk crystal, with 4 bilayers and the same ending on its back. That and the lowest 2 bilayers are held. The best arrangements from annealing with the learned potential PET-MAD-S were at most 0.01 eV lower in DFT. The cell has r²SCAN+rVV10's own lattice constants. For this record DFT relaxed all but the 72 held atoms of the slab's 144 (Al₄₈N₆₀H₃₆), in a periodic cell of 10.56 by 9.95 Å at 118° (0.93 nm²) that is 30 Å high. Any DFT that went into making the slab beforehand, as for its lattice constants, was done in our DFT code, another plane-wave PAW code.", "dft": "Plane-wave PAW DFT in VASP 6.6.1, with a cutoff of 500 eV, the Γ point alone, Gaussian smearing of 0.01 eV and a dipole correction. Each gas is one molecule in a box, at the same cutoff. The PAW datasets are VASP's Al, B_GW, Cl_h, H_GW and N_GW_new, whose projectors are applied in real space on slabs. Structures were converged on r²SCAN+rVV10's own forces, to 0.03 eV/Å unless a doubt says otherwise, by our optimiser, in which a learned potential only chooses the next point. Each energy is then a single point from a fresh start, with its total moment held at a whole number. Where a closed shell on a slab had orbitals that polarise easily, or a narrow gap, a start with opposed moments was tried too, and a triplet if that won, if the gap was narrow or, in r²SCAN+rVV10, if one atom had filled and empty levels close together. A molecule with a small gap was tried at other total moments. Other methods began from r²SCAN+rVV10's moments, and on a slab kept an open shell's total. The lowest state is given, and that search can miss a lower one. The values in HSE06-D3(BJ), rev-vdW-DF2 and RPBE are such single points on r²SCAN+rVV10's structures, and not those methods' own minima or saddles. RPBE has no dispersion term, so can put a state that dispersion binds, as it does a large adsorbed molecule, far too high. Short launches in RPBE start each run, seed its spins, and print the charges of r²SCAN+rVV10's orbitals, which they then hold still. Their energies and forces, of which VASP can warn, aren't used.", "search": "Paths were searched with the potential PET-MAD (PET-MAD-S 1.6, learned from r²SCAN without spin), with D3(BJ) added. From 20 choices of reacting atoms it relaxed 200 poses with the bonds half made, tried to climb from 25 of them to saddles, and drove the bonds from 20 other starts, and found 31 paths, repeats included. The choices were of these sorts: at an NH₂ bonded to one Al, with that group's own hydrogen; at an NH₂ bonded to one Al, with the proton brought to an NH₂ bonded to one Al; at an NH bonded to three Al, with that group's own hydrogen; at an NH bonded to three Al, with the proton brought to an NH₂ bonded to one Al; at an NH₂ bonded to one Al, with the proton of a neighbour, an NH bonded to three Al; at an NH₂ bonded to one Al, with the proton of a neighbour, an NH₂ bonded to one Al; at an NH bonded to three Al, with the proton of a neighbour, an NH₂ bonded to one Al; at an NH bonded to three Al, with the proton of a neighbour, an NH bonded to three Al. A second learned potential made 138 further searches for saddles and relaxed 200 poses of the adsorbed gas. 6 of the lowest paths were then tried in DFT. The record gives one that runs downhill from the gas if there is one, and otherwise the lowest, preferring those without side reactions. Each saddle has a negative curvature in DFT, and was followed down on both sides. A lower path, or another reaction altogether, may exist. Any barrier between the gas and the path's start wasn't searched for in DFT.", "zero_point_terms": "They are harmonic, from the vibrations of 12 atoms at and around the reacting bonds, with all the others held. Each is for r²SCAN+rVV10's own states, and needn't suit a method whose value is between others. DFT's are from central differences of 0.03 Å, which soften the turning of an X–H, so that a free H₂'s or HF's reads up to about 200i cm⁻¹. "}, "known_errors": ["This sort of step missed our check against measurements. Against 4 measured apparent activation energies, of silanes with silica's OH and of water with Al–CH₃, with zero-point terms added, r²SCAN+rVV10 was off by 0.27 eV on average (31% of their mean size), and too low in 2. On the same structures the error was 0.26 eV (30%) in HSE06-D3(BJ), 0.28 eV (33%) in rev-vdW-DF2, 0.48 eV (56%) in RPBE. Of 5 differences over 0.3 eV between those cases, r²SCAN+rVV10 had the right sign in 3, and was off by 0.45 eV (55%) on average. One reference was measured in supercritical CO₂, and one is our slope through two measured rates. No barrier of a metal precursor, or on a nitride, was checked. As a rough test of energies, one molecule's ligand exchanges in r²SCAN+rVV10 released this share of a whole cycle's measured heat, which includes the film's condensation: 72% for Al₂O₃. These checks, and any counts of repeated searches, are from calculations in our DFT code, another code. On our DFT code's structures for 81 cases, VASP's barriers and energies differed from that code's by a mean 0.016 eV in r²SCAN+rVV10 (1.4% of their mean size), by 0.009 eV or less in HSE06-D3(BJ) and RPBE (under 1%), and by 0.031 eV in rev-vdW-DF2 (3%). In the 38 quickest of 64 cases that were repeated whole, r²SCAN+rVV10's values differed by a median 0.013 eV (1%). But three of those searches ended with another path or site, and had values up to fourfold, or 1.5 eV, apart.", "In 97 random steps of this kind, searched with one potential, a second search with twice the tries found a path more than 0.1 eV lower, or one with no barrier, in 16, where barriers averaged 0.9 eV. Three slower ones hadn't ended, and neither search can find a mechanism that wasn't among its routes.", "In our DFT code, a finer k-mesh moved barriers and reaction energies by under 0.01 eV on average (under 1%), and by 0.17 eV at most.", "Energies are electronic ones, extrapolated to no smearing, with no zero-point, thermal or entropy terms and no spin–orbit coupling. They hold for this slab and coverage, and the slab's size wasn't varied for this case."], "doubts": ["Some of these results are doubtful; see the notes after them."], "reacting_bonds": {"site_and_mechanism": "at an NH₂ bonded to one Al, with the proton brought to an NH₂ bonded to one Al (as the search began, since a pair that it drew together doesn't meet on the path)", "bonds_to_form": ["B145–N103"], "bonds_to_break": ["N103–H105", "B145–Cl147"], "pairs_that_the_search_drew_together": ["H105–Cl147", "H105–N109"]}, "outcome": "Two saddles were found on the path. The path's largest rise is from the adsorbed complex to the products apart.", "values": [{"quantity": "barrier", "definition": "The energy of saddle 1 less that of the adsorbed complex. It's the path's largest rise from a minimum to a later saddle. The path itself starts 0.06 eV above the latter, and no barrier between those two was calculated.", "eV": {"r²SCAN+rVV10": 0.28, "HSE06-D3(BJ)": 0.3, "rev-vdW-DF2": 0.24, "RPBE": 0.25}, "agreement": "The slab's 3 methods with dispersion span 0.06 eV, or 21% of r²SCAN+rVV10's value.", "zero_point_term_to_add_eV": {"r²SCAN+rVV10": -0.13}}, {"quantity": "saddle's energy from the gas", "definition": "The energy of saddle 1 less that of the reactants apart. It's negative where the saddle lies below the gas's level.", "eV": {"r²SCAN+rVV10": -1.45, "HSE06-D3(BJ)": -1.59, "rev-vdW-DF2": -1.36, "RPBE": -0.13}, "agreement": "The slab's 3 methods with dispersion agree on the sign, and span 0.23 eV, or 16% of r²SCAN+rVV10's value. RPBE, without dispersion, has the same sign as r²SCAN+rVV10.", "zero_point_term_to_add_eV": {"r²SCAN+rVV10": -0.02}}, {"quantity": "reverse barrier", "definition": "The energy of saddle 1 less that of intermediate 1. It's the largest such rise on the way back from the path's end.", "eV": {"r²SCAN+rVV10": 0.22, "HSE06-D3(BJ)": 0.24, "rev-vdW-DF2": 0.2, "RPBE": 0.24}, "agreement": "The slab's 3 methods with dispersion span 0.04 eV, or 18% of r²SCAN+rVV10's value.", "zero_point_term_to_add_eV": {"r²SCAN+rVV10": -0.1}}, {"quantity": "largest rise", "definition": "Each method's own largest rise from one state to a later one, between the reactants and the products, among the states that it calculated. In r²SCAN+rVV10 it's from the adsorbed complex to the products apart.", "eV": {"r²SCAN+rVV10": 1.32, "HSE06-D3(BJ)": 1.36, "rev-vdW-DF2": 1.23, "RPBE": 0.47}, "agreement": "The slab's 3 methods with dispersion span 0.13 eV, or 10% of r²SCAN+rVV10's value.", "zero_point_term_to_add_eV": {"r²SCAN+rVV10": -0.2}}, {"quantity": "adsorption energy", "definition": "The energy of the adsorbed complex less that of the reactants apart. It's negative where the gas binds. In that state N103–B145 formed already, though none of the step's bonds has parted. Only places near the reacting sites were searched.", "eV": {"r²SCAN+rVV10": -1.73, "HSE06-D3(BJ)": -1.88, "rev-vdW-DF2": -1.6, "RPBE": -0.38}, "agreement": "The slab's 3 methods with dispersion agree on the sign, and span 0.28 eV, or 16% of r²SCAN+rVV10's value. RPBE, without dispersion, has the same sign as r²SCAN+rVV10.", "zero_point_term_to_add_eV": {"r²SCAN+rVV10": 0.1}}, {"quantity": "reaction energy", "definition": "The energy of the products apart less that of the reactants apart. It's negative where the step releases energy. The surface after was relaxed from this path's end, and may not be in its lowest form.", "eV": {"r²SCAN+rVV10": -0.41, "HSE06-D3(BJ)": -0.52, "rev-vdW-DF2": -0.37, "RPBE": 0.09}, "agreement": "The slab's 3 methods with dispersion agree on the sign, and span 0.15 eV, or 37% of r²SCAN+rVV10's value. RPBE, without dispersion, has the opposite sign to r²SCAN+rVV10.", "zero_point_term_to_add_eV": {"r²SCAN+rVV10": -0.09}}, {"quantity": "reaction energy to the lowest product found", "definition": "The same equation's energy, to the lowest product of a separate search over sites and conformers, which a learned potential proposed and DFT relaxed. No path to that product was calculated. This case's series take this value. Its route or site, before it relaxed: at an NH₂ bonded to one Al, with the proton of a neighbour, an NH bonded to three Al. In it N94 is bonded to B145, Al77, Al75 and Al88; N103 is bonded to H104, H105, B145 and Al87; B145 is bonded to N94, N103, Cl147 and Cl148.", "eV": {"r²SCAN+rVV10": -1.14, "HSE06-D3(BJ)": -1.35, "rev-vdW-DF2": -1.13, "RPBE": -0.05}, "agreement": "The slab's 3 methods with dispersion agree on the sign, and span 0.22 eV, or 19% of r²SCAN+rVV10's value. RPBE, without dispersion, has the same sign as r²SCAN+rVV10."}, {"quantity": "reaction energy before anything leaves", "definition": "The energy of the path's end less that of the reactants apart. At the path's end the acid is a salt, with its proton on N109, 5.1 Å from the halide.", "eV": {"r²SCAN+rVV10": -1.62, "HSE06-D3(BJ)": -1.74, "rev-vdW-DF2": -1.49, "RPBE": -0.29}, "agreement": "The slab's 3 methods with dispersion agree on the sign, and span 0.25 eV, or 15% of r²SCAN+rVV10's value. RPBE, without dispersion, has the same sign as r²SCAN+rVV10.", "zero_point_term_to_add_eV": {"r²SCAN+rVV10": 0.08}}, {"quantity": "desorption energy of what leaves", "definition": "The energy of the products apart less that of the path's end. It includes the surface's relaxation afterwards, and no barrier to it was searched for. At the path's end the acid is a salt, with its proton on N109, 5.1 Å from the halide.", "eV": {"HSE06-D3(BJ)": 1.22, "rev-vdW-DF2": 1.11, "RPBE": 0.38}, "zero_point_term_to_add_eV": {"r²SCAN+rVV10": -0.17}}], "rate_constants": {"about": "log₁₀ of rates in s⁻¹ over one saddle at one site, by harmonic transition-state theory. Each takes its method's energies, and r²SCAN+rVV10's quantum vibrations of the atoms that the zero-point terms cover, with those under 50 cm⁻¹ raised to that. The spread is that of the methods with dispersion. It isn't the whole error, since tunnelling, other paths, anharmonic motion and the other atoms' entropy are left out. None is given where a barrier is too low for the theory, or from a molecule that the method binds by under 3kT. They haven't been checked against measurements, and aren't rates of growth or etching.", "tables": [{"of": "From the adsorbed complex over saddle 1. The molecule can desorb instead, so this doesn't rank gases by how readily they react. The products lie above this saddle, so the whole step can be far slower.", "rates": [{"celsius": 100, "log10_per_second": {"r²SCAN+rVV10": 10.5, "HSE06-D3(BJ)": 10.3, "rev-vdW-DF2": 11.1, "RPBE": 10.9}, "spread_in_decades": 0.8}, {"celsius": 200, "log10_per_second": {"r²SCAN+rVV10": 11.0, "HSE06-D3(BJ)": 10.9, "rev-vdW-DF2": 11.4, "RPBE": 11.3}, "spread_in_decades": 0.5}, {"celsius": 300, "log10_per_second": {"r²SCAN+rVV10": 11.4, "HSE06-D3(BJ)": 11.2, "rev-vdW-DF2": 11.7, "RPBE": 11.6}, "spread_in_decades": 0.5}, {"celsius": 400, "log10_per_second": {"r²SCAN+rVV10": 11.6, "HSE06-D3(BJ)": 11.5, "rev-vdW-DF2": 11.9, "RPBE": 11.8}, "spread_in_decades": 0.4}]}, {"of": "Backwards from intermediate 1 over saddle 1. The molecule can desorb instead, so this doesn't rank gases by how readily they react.", "rates": [{"celsius": 100, "log10_per_second": {"r²SCAN+rVV10": 10.8, "HSE06-D3(BJ)": 10.6, "rev-vdW-DF2": 11.1, "RPBE": 10.6}, "spread_in_decades": 0.5}, {"celsius": 200, "log10_per_second": {"r²SCAN+rVV10": 11.1, "HSE06-D3(BJ)": 11.0, "rev-vdW-DF2": 11.4, "RPBE": 11.0}, "spread_in_decades": 0.4}, {"celsius": 300, "log10_per_second": {"r²SCAN+rVV10": 11.4, "HSE06-D3(BJ)": 11.2, "rev-vdW-DF2": 11.6, "RPBE": 11.3}, "spread_in_decades": 0.4}, {"celsius": 400, "log10_per_second": {"r²SCAN+rVV10": 11.6, "HSE06-D3(BJ)": 11.4, "rev-vdW-DF2": 11.8, "RPBE": 11.4}, "spread_in_decades": 0.4}]}]}, "notes": ["Where two minima follow each other on the path, the saddle between them wasn't located. They can differ in conformation or in bonding.", "HSE06-D3(BJ)'s exact exchange is on VASP's coarser grid (PRECFOCK = Fast). "], "states": {"about": "All of these are r²SCAN+rVV10's, unless a key names another method. An atom's number is its place in the cell, and a bonded neighbour is any atom within about 1.3 times the sum of the covalent radii, which at a saddle can be a mere contact. Energies count from the surface before the step, with any arriving gas far away. An imaginary wavenumber is from DFT's curvature along a direction that the optimiser's model gave, so its size is roughly a lower limit. Stiff vibrations are the harmonic ones above 1300 cm⁻¹, of the atoms around the reacting bonds alone. A slab's gap and edges are those of the whole thin slab at its k-points, surface states and underside included, so they aren't the material's own. Where a molecule has no bound empty level, its LUMO is a state of its box. The dipole is the whole cell's, and is positive where its positive end is on top. Bader's charges are from VASP's smooth valence density, in basins that critic2 found, and in tests lay up to 0.23 e from those of our DFT code (about 6% of Si's, and 10% of H's). ", "in_order": [{"state": "the surface before the step", "is": "a minimum", "lengths_Å": {"N103–H105": 1.01, "H105–N109": 3.62}, "stiff_vibrations_per_cm": [1561, 1579, 3448, 3456, 3555, 3557], "bonded_neighbours_Å": {"N103": "H105 1.01, H104 1.02, Al87 1.83", "H105": "N103 1.01", "N109": "H111 1.01, H110 1.02, Al89 1.83"}, "bader_charges_e": {"N103": -1.62, "H105": 0.39, "N109": -1.63}, "gap_eV": {"r²SCAN+rVV10": 4.14, "HSE06-D3(BJ)": 4.92}, "band_edges_from_the_vacuum_eV": {"r²SCAN+rVV10": {"highest_filled": -5.28, "lowest_empty": -1.14}, "HSE06-D3(BJ)": {"highest_filled": -5.92, "lowest_empty": -1.0}}, "dipole_e_Å": 0.0}, {"state": "the arriving gas", "is": "a molecule of BCl₃", "lengths_Å": {"B145–Cl147": 1.74}, "bonded_neighbours_Å": {"B145": "Cl146 1.74, Cl147 1.74, Cl148 1.74", "Cl147": "B145 1.74"}, "bader_charges_e": {"B145": 2.09, "Cl147": -0.7}, "homo_lumo_gap_eV": {"r²SCAN+rVV10": 5.67, "HSE06-D3(BJ)": 6.54}}, {"state": "the adsorbed complex", "is": "a minimum off the path, the lowest that was found with the gas whole and none of the step's bonds parted, which may lie at another site", "energy_eV": -1.73, "lengths_Å": {"B145–Cl147": 1.87, "B145–N103": 1.58, "B145–H104": 2.08}, "stiff_vibrations_per_cm": [1549, 1584, 3216, 3286, 3459, 3529], "bonded_neighbours_Å": {"N103": "H104 1.03, H105 1.03, B145 1.58, Al87 1.95", "H104": "N103 1.03", "B145": "N103 1.58, Cl148 1.83, Cl146 1.87, Cl147 1.87", "Cl147": "B145 1.87"}, "bader_charges_e": {"N103": -1.75, "H104": 0.48, "B145": 2.08, "Cl147": -0.71, "sum over the atoms from the gas": -0.07}, "gap_eV": {"r²SCAN+rVV10": 3.81, "HSE06-D3(BJ)": 4.58}, "dipole_e_Å": -0.78}, {"state": "the path's start", "is": "a minimum", "energy_eV": -1.67, "lengths_Å": {"B145–N103": 1.57, "N103–H105": 1.03, "B145–Cl147": 1.88, "H105–Cl147": 3.71, "H105–N109": 2.23}}, {"state": "saddle 1", "is": "a saddle", "energy_eV": -1.45, "lengths_Å": {"B145–N103": 1.52, "N103–H105": 1.34, "B145–Cl147": 1.92, "H105–Cl147": 3.97, "H105–N109": 1.29}, "angles_deg": {"H105–N103–B145": 101, "Cl147–B145–N103": 116}, "imaginary_wavenumber_per_cm": 965, "stiff_vibrations_per_cm": [1523, 1580, 1663, 3403, 3430, 3511], "bonded_neighbours_Å": {"N103": "H104 1.02, H105 1.34, B145 1.52, Al87 1.90", "H105": "N109 1.29, N103 1.34", "N109": "H110 1.02, H111 1.02, H105 1.29, Al89 1.89", "B145": "N103 1.52, Cl148 1.84, Cl147 1.92, Cl146 1.93", "Cl147": "B145 1.92"}, "bader_charges_e": {"N103": -1.84, "H105": 0.49, "N109": -1.53, "B145": 2.08, "Cl147": -0.72}, "gap_eV": {"r²SCAN+rVV10": 3.88, "HSE06-D3(BJ)": 4.62}, "dipole_e_Å": -0.76}, {"state": "intermediate 1", "is": "a minimum", "energy_eV": -1.67, "lengths_Å": {"B145–N103": 1.45, "N103–H105": 2.8, "B145–Cl147": 1.98, "H105–Cl147": 5.21, "H105–N109": 1.02}, "stiff_vibrations_per_cm": [1372, 1606, 1655, 2855, 3204, 3437, 3475], "bonded_neighbours_Å": {"N103": "H104 1.02, B145 1.45, Al87 1.83", "H105": "N109 1.02", "N109": "H105 1.02, H110 1.03, H111 1.05, Al89 1.92", "B145": "N103 1.45, Cl148 1.83, Cl147 1.98, Cl146 2.00", "Cl147": "B145 1.98"}, "bader_charges_e": {"N103": -1.96, "H105": 0.47, "N109": -1.53, "B145": 2.06, "Cl147": -0.71}, "gap_eV": {"r²SCAN+rVV10": 3.66, "HSE06-D3(BJ)": 4.4}, "dipole_e_Å": -0.86}, {"state": "intermediate 2", "is": "a minimum", "energy_eV": -1.67, "lengths_Å": {"B145–N103": 1.45, "N103–H105": 2.78, "B145–Cl147": 1.97, "H105–Cl147": 4.51, "H105–N109": 1.03}}, {"state": "saddle 2", "is": "a saddle", "energy_eV": -1.6, "lengths_Å": {"B145–N103": 1.41, "N103–H105": 2.88, "B145–Cl147": 2.47, "H105–Cl147": 4.88, "H105–N109": 1.03}, "angles_deg": {"H105–N103–B145": 68, "Cl147–B145–N103": 106}, "stiff_vibrations_per_cm": [1343, 1386, 1611, 1663, 2586, 3294, 3394, 3476], "bonded_neighbours_Å": {"N103": "H104 1.02, B145 1.41, Al87 1.84", "H105": "N109 1.03", "N109": "H111 1.02, H105 1.03, H110 1.07, Al89 1.92", "B145": "N103 1.41, Cl148 1.79, Cl146 1.87", "Cl147": "none"}, "bader_charges_e": {"N103": -1.96, "H105": 0.49, "N109": -1.53, "B145": 2.08, "Cl147": -0.72}, "gap_eV": {"r²SCAN+rVV10": 3.74, "HSE06-D3(BJ)": 4.48}, "dipole_e_Å": -0.83}, {"state": "the path's end", "is": "a minimum", "energy_eV": -1.62, "lengths_Å": {"B145–N103": 1.39, "N103–H105": 2.92, "B145–Cl147": 2.85, "H105–Cl147": 5.15, "H105–N109": 1.02}, "stiff_vibrations_per_cm": [1390, 1407, 1609, 1668, 2316, 3336, 3365, 3479], "bonded_neighbours_Å": {"N103": "H104 1.03, B145 1.39, Al87 1.85", "H105": "N109 1.02", "N109": "H111 1.02, H105 1.02, H110 1.09, Al89 1.92", "B145": "N103 1.39, Cl148 1.77, Cl146 1.83", "Cl147": "none"}, "bader_charges_e": {"N103": -1.96, "H105": 0.48, "N109": -1.54, "B145": 2.12, "Cl147": -0.77}, "gap_eV": {"r²SCAN+rVV10": 3.77, "HSE06-D3(BJ)": 4.47}, "dipole_e_Å": -0.82}, {"state": "the surface after the step", "is": "a minimum", "lengths_Å": {"B145–N103": 1.38}, "stiff_vibrations_per_cm": [1393, 1556, 3436, 3503, 3577], "bonded_neighbours_Å": {"N103": "H104 1.02, B145 1.38, Al87 1.88", "N109": "H111 1.01, H110 1.01, Al89 1.83", "B145": "N103 1.38, Cl148 1.78, Cl146 1.79"}, "bader_charges_e": {"N103": -1.91, "N109": -1.63, "B145": 2.11}, "gap_eV": {"r²SCAN+rVV10": 4.11, "HSE06-D3(BJ)": 4.88}, "band_edges_from_the_vacuum_eV": {"r²SCAN+rVV10": {"highest_filled": -5.98, "lowest_empty": -1.88}, "HSE06-D3(BJ)": {"highest_filled": -6.65, "lowest_empty": -1.77}}, "dipole_e_Å": -0.4}, {"state": "the leaving gas", "is": "a molecule of HCl", "lengths_Å": {"H105–Cl147": 1.28}, "stiff_vibrations_per_cm": [2974], "bonded_neighbours_Å": {"H105": "Cl147 1.28", "Cl147": "H105 1.28"}, "bader_charges_e": {"H105": 0.29, "Cl147": -0.29}, "homo_lumo_gap_eV": {"r²SCAN+rVV10": 7.8, "HSE06-D3(BJ)": 8.31}}]}, "structures": {"about": "Positions in Å of the reacting groups and the atoms that hold them, with the vacuum along +z. The slab is periodic in its plane, so two bonded atoms may be printed a cell apart. The minima and saddles are r²SCAN+rVV10's.", "the path's start": "Al87 0.62 8.73 17.53; Al89 3.30 10.27 17.55; N103 0.75 8.38 19.46; H104 -0.26 8.41 19.69; H105 1.19 9.27 19.74; N109 3.23 10.07 19.35; H110 3.49 9.29 19.93; H111 3.26 10.91 19.92; B145 1.29 7.39 20.55; Cl146 3.14 7.06 20.39; Cl147 0.48 5.69 20.42; Cl148 0.94 8.12 22.20", "saddle 1": "Al87 0.61 8.73 17.57; Al89 3.31 10.27 17.49; N103 1.01 8.53 19.42; H104 0.22 9.02 19.85; H105 2.04 9.38 19.46; N109 3.17 10.01 19.35; H110 3.75 9.36 19.89; H111 3.13 10.87 19.88; B145 1.41 7.54 20.49; Cl146 3.29 7.10 20.38; Cl147 0.60 5.81 20.40; Cl148 1.08 8.24 22.16", "saddle 2": "Al87 0.62 8.75 17.58; Al89 3.31 10.27 17.47; N103 0.83 8.49 19.39; H104 -0.06 8.83 19.75; H105 3.59 9.21 19.79; N109 3.57 10.14 19.37; H110 4.52 10.60 19.55; H111 2.85 10.65 19.88; B145 1.39 7.79 20.47; Cl146 3.16 7.19 20.38; Cl147 0.45 5.51 20.38; Cl148 0.91 8.21 22.14", "the path's end": "Al87 0.61 8.75 17.57; Al89 3.31 10.28 17.47; N103 0.80 8.50 19.39; H104 -0.14 8.76 19.72; H105 3.60 9.22 19.79; N109 3.62 10.15 19.36; H110 4.61 10.56 19.50; H111 2.95 10.70 19.89; B145 1.42 7.94 20.50; Cl146 3.10 7.20 20.41; Cl147 0.28 5.33 20.38; Cl148 0.86 8.24 22.15"}, "notes_on_the_results": {"doubts": ["This path's product lies 0.7 eV above the lowest that was found in r²SCAN+rVV10, so the rise to it is this path's alone, and the step's may be far lower."]}, "run_times": ["search for the step's paths with the learned potential PET-MAD and D3(BJ) (148 atoms): 7,261 s on 16 vCPUs (AMD EPYC).", "first guesses at the step's saddles with the learned potential PET-MAD and D3(BJ) (148 atoms): 673 s on 16 vCPUs (AMD EPYC).", "searches for saddles and their ends with a learned potential, and not DFT, 3 runs (148 atoms): 33 to 696 s each on one shared H100.", "turning groups about their bonds, with no energies: 4 s on 4 vCPUs (AMD EPYC).", "relaxations with a learned potential, and not DFT, 2 runs (146 to 148 atoms): 31 to 45 s each on one shared H100.", "checks of the proposed structures with the learned potential PET-MAD and D3(BJ), 2 runs (148 atoms): 43 to 384 s each on 8 vCPUs (AMD EPYC).", "r²SCAN+rVV10 relaxation in VASP, with the learned potential PET-MAD choosing the steps, 9 runs (144 to 148 atoms): 218 to 1,051 s each on 32 vCPUs (AMD EPYC, Intel Xeon).", "r²SCAN+rVV10 single point in VASP, after a rough start in RPBE, 15 runs (144 to 148 atoms): 174 to 528 s each on 32 vCPUs (AMD EPYC, Intel Xeon).", "r²SCAN+rVV10 relaxation of a molecule in VASP, with the learned potential PET-MAD choosing the steps, 2 runs (2 to 4 atoms): 70 to 182 s each on 8 vCPUs (AMD EPYC).", "r²SCAN+rVV10 single point of a molecule in VASP, after a rough start in RPBE, 2 runs (2 to 4 atoms): 104 to 108 s each on 8 vCPUs (AMD EPYC).", "r²SCAN+rVV10 search for saddles and their ends in VASP, with the learned potential PET-MAD choosing the steps (148 atoms): 8,998 s on 32 vCPUs (Intel Xeon).", "search for the lowest product with the learned potential PET-MAD and D3(BJ) (148 atoms): 516 s on 16 vCPUs (AMD EPYC).", "rev-vdW-DF2 single point in VASP, after a rough start in RPBE, 8 runs (144 to 148 atoms): 153 to 249 s each on 16 vCPUs (AMD EPYC).", "RPBE single point in VASP, after a rough start in RPBE, 8 runs (144 to 148 atoms): 105 to 225 s each on 16 vCPUs (AMD EPYC, Intel Xeon).", "HSE06-D3(BJ) single point in VASP, after a rough start in RPBE, 8 runs (144 to 148 atoms): 264 to 686 s each on 32 vCPUs (AMD EPYC, Intel Xeon).", "rev-vdW-DF2 single point of a molecule in VASP, after a rough start in RPBE, 2 runs (2 to 4 atoms): 33 to 46 s each on 8 vCPUs (AMD EPYC, Intel Xeon).", "RPBE single point of a molecule in VASP, after a rough start in RPBE, 2 runs (2 to 4 atoms): 14 to 17 s each on 8 vCPUs (AMD EPYC, Intel Xeon).", "HSE06-D3(BJ) single point of a molecule in VASP, after a rough start in RPBE, 2 runs (2 to 4 atoms): 24 to 34 s each on 8 vCPUs (AMD EPYC).", "r²SCAN+rVV10 force constants by finite differences in VASP, 7 runs (144 to 148 atoms): 2,636 to 5,922 s each on 32 vCPUs (AMD EPYC, Intel Xeon).", "r²SCAN+rVV10 force constants by finite differences in VASP, 2 runs (2 to 4 atoms): 274 to 737 s each on 8 vCPUs (AMD EPYC)."]}